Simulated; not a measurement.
{"formula": "Zr4Ir", "space_group": "I4/m", "property": "electric field gradients and quadrupole couplings", "method": {"name": "r²SCAN", "program": "dft", "known_error": "These runs use's own PAW data, which differ from the ground state's."}, "notes": ["The gradients are for atoms at rest. Vzz is the tensor's principal value of largest size. A coupling is the size of eQVzz/h, for the isotope's tabulated quadrupole moment Q (Stone, IAEA, INDC(NDS)-0833, 2021).", "Spin–orbit coupling is left out, which can move the gradients at and beside Ir. In our tests it moved some heavy elements' by next to nothing, and Bi's in Bi₂Se₃ by over half."], "caution": "Some of these results are doubtful; see the notes after them.", "structure": {"cell": {"a": 7.829, "c": 3.398}, "sites": [["Zr", "8h", 0.2216, 0.4139, 0], ["Ir", "2a", 0, 0, 0]], "relaxed_in": "r²SCAN", "starting_structure": "a calculated one from the Alexandria database"}, "values": {"sites": {"Zr": {"Vzz_1e21_V_per_m2": 4.61, "asymmetry": 0.03, "isotope": "91Zr", "quadrupole_coupling_size_MHz": 19.6, "highest_NQR_line_MHz": 5.89}, "Ir": {"Vzz_1e21_V_per_m2": 9.89, "asymmetry": 0.0, "Vzz_axis": "along c", "isotope": "191Ir", "quadrupole_coupling_size_MHz": 195, "highest_NQR_line_MHz": 97.6}}}, "ground_state": {"method": "r²SCAN", "program": "dft", "energy_above_hull_meV_per_atom": 59, "magnetic_order": "none"}, "notes_on_the_results": {"notes": ["By Löwdin's projections in the DFT code, Ir's d orbitals hold 8.00 electrons, and dxy + dx²−y² − (dxz + dyz)/2 − dz² is −0.08, with z along the axis of Vzz. These counts move charge from anions to cations, so they compare only between sites with like neighbours, and to about 0.03 electron. A positive imbalance makes Vzz more positive, but uneven p orbitals, which aren't counted, often outweigh it.", "The gradient at Ir is less sure than the known error says.", "At Zr, a coarser mesh of k-points may change the gradient by up to a quarter, or by 0.04 × 10²¹ V/m² where it is small."]}, "run_times": {"this_property": ["r²SCAN single point with electric field gradients (5 atoms, 3,993 k-points): 55 s on 4 vCPUs (Intel Xeon).", "r²SCAN single point with electric field gradients on a coarser k-mesh as a check (5 atoms, 2,187 k-points): 55 s on 4 vCPUs (Intel Xeon).", "r²SCAN single point (5 atoms, 1,029 k-points): 16 s on 4 vCPUs (AMD EPYC).", "Together these used 8.4 vCPU-minutes."]}}